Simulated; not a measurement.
{"formula": "Ba2CaIn2P4", "space_group": "C2/m", "property": "effective masses", "method": {"name": "r²SCAN+rVV10 without spin–orbit coupling or phonons, as the bare bands' conductivity masses, averaged over each edge's carriers at 300 K", "program": "The DFT code and BoltzTraP2 26.3.1", "known_error": "In our tests against HSE06 with spin–orbit coupling, r²SCAN's mean masses were 8% off for the electrons of 12 semiconductors and 13% off for the holes of nine, which were mostly too light."}, "notes": ["A carrier's mass is the harmonic mean over directions.", "The distance to the next band is the least at one k-point, among the states within 0.1 eV of the edge.", "Coordinates of k are in the reciprocal axes of the conventional cell."], "caution": "The crystal's structure or ground state is in some doubt; see the notes after the results.", "structure": {"cell": {"a": 16.009, "b": 4.176, "c": 7.614, "beta": 108.73}, "sites": [["Ba", "4i", 0.1219, 0, 0.5464], ["Ca", "2a", 0, 0, 0], ["In", "4i", 0.3339, 0, 0.0098], ["P", "4i", 0.2141, 0, 0.2025], ["P", "4i", 0.4807, 0, 0.254]], "relaxed_in": "r²SCAN+rVV10", "starting_structure": "a calculated one from the Alexandria database"}, "values": {"electron_mass_mₑ": 0.33, "electron_masses_by_direction_mₑ": {"along b": 0.15, "along c": 0.73, "normal to the bc plane": 1.1}, "electron_density_of_states_mass_mₑ": 0.51, "effective_density_of_conduction_states_at_300_K_per_cm3": 9.2e+18, "conduction_bottom_at": "zone-boundary point k = (1, 0, 0)", "distance_to_the_next_conduction_band_eV": 0.49, "hole_mass_mₑ": 0.85, "hole_masses_by_direction_mₑ": {"along c": 0.33, "along b": 3.0, "normal to the bc plane": 5.6}, "hole_density_of_states_mass_mₑ": 2.6, "effective_density_of_valence_states_at_300_K_per_cm3": 1e+20, "valence_top_at": "near k = (1, 0.1, 0)", "distance_to_the_next_valence_band_eV": 0.2}, "ground_state": {"method": "r²SCAN+rVV10", "program": "dft", "energy_above_hull_meV_per_atom": 12, "magnetic_order": "none"}, "notes_on_the_results": {"notes": ["The remaining notes are on the crystal's structure and ground state.", "At its size, the gap in r²SCAN+rVV10 is typically 20 to 40% too narrow, by our tests, and can be under half the real one."]}, "run_times": {"this_property": ["r²SCAN+rVV10 single point with band energies, 5 runs (9 atoms, 96 k-points): from 8 s (bands at 69 k-points) to 17 s (bands at 320 k-points) on 16 vCPUs (AMD EPYC), summing to 72 s.", "r²SCAN+rVV10 single point with band energies (9 atoms, 96 k-points, bands at 1 k-point): 12 s on 4 vCPUs (AMD EPYC).", "BoltzTraP2, band interpolation and Boltzmann transport (9 atoms, 4 bands, 577 irreducible k-points): 7 s on 4 vCPUs (AMD EPYC).", "Together these used 20 vCPU-minutes."]}}